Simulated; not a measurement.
{"formula": "Zr3Co2Si7", "space_group": "P2/m", "property": "electric field gradients and quadrupole couplings", "method": {"name": "r²SCAN", "program": "dft", "known_error": "In our tests on 74 crystals, 83 quadrupole couplings of various elements lay typically 10% from the measured ones, and within 25% four times in five, though small ones can be far off."}, "notes": ["The gradients are for atoms at rest. Vzz is the tensor's principal value of largest size. A coupling is the size of eQVzz/h, for the isotope's tabulated quadrupole moment Q (Stone, IAEA, INDC(NDS)-0833, 2021). A site's number counts its element's sites in the structure's order.", "The remaining notes are on the crystal's structure and ground state.", "r²SCAN puts the magnetic metals Cr, Fe and Co too low in energy beside many of their compounds, so one that has been made can seem unstable, most of all where that element is among its competing phases."], "structure": {"cell": {"a": 3.949, "b": 3.846, "c": 11.842, "beta": 98.79}, "sites": [["Zr", "1a", 0, 0, 0], ["Zr", "2n", 0.3074, 0.5, 0.6287], ["Co", "2m", 0.1316, 0, 0.2598], ["Si", "1e", 0.5, 0.5, 0], ["Si", "2m", 0.2261, 0, 0.446], ["Si", "2m", 0.4009, 0, 0.8221], ["Si", "2n", 0.1473, 0.5, 0.1772]], "relaxed_in": "r²SCAN", "starting_structure": "a calculated one from the Alexandria database"}, "values": {"sites": {"Zr1": {"Vzz_1e21_V_per_m2": -4.25, "asymmetry": 0.55, "isotope": "91Zr", "quadrupole_coupling_size_MHz": 18.1, "highest_NQR_line_MHz": 5.16}, "Zr2": {"Vzz_1e21_V_per_m2": 2.13, "asymmetry": 0.72, "isotope": "91Zr", "quadrupole_coupling_size_MHz": 9.05, "highest_NQR_line_MHz": 2.51}, "Co": {"Vzz_1e21_V_per_m2": -1.65, "asymmetry": 0.35, "Vzz_axis": "along b", "isotope": "59Co", "quadrupole_coupling_size_MHz": 16.7, "highest_NQR_line_MHz": 3.54}, "Si1": {"Vzz_1e21_V_per_m2": 3.98, "asymmetry": 0.27}, "Si2": {"Vzz_1e21_V_per_m2": -2.99, "asymmetry": 0.76}, "Si3": {"Vzz_1e21_V_per_m2": 4.73, "asymmetry": 0.74}, "Si4": {"Vzz_1e21_V_per_m2": 5.3, "asymmetry": 0.7}}}, "ground_state": {"method": "r²SCAN", "program": "dft", "energy_above_hull_meV_per_atom": 93, "magnetic_order": "none"}, "notes_on_the_results": {"notes": ["By Löwdin's projections, Co's d orbitals hold 8.14 electrons, and dxy + dx²−y² − (dxz + dyz)/2 − dz² is −0.04, with z along the axis of Vzz. These counts move charge from anions to cations, so they compare only between sites with like neighbours, and to about 0.03 electron. A positive imbalance makes Vzz more positive, but uneven p orbitals, which aren't counted, often outweigh it.", "At Zr1, Zr2, Si1, Si2, Si3 and Si4, a coarser mesh of k-points may change the gradient by up to a quarter, or by 0.04 × 10²¹ V/m² where it is small."]}, "run_times": {"this_property": ["r²SCAN single point with electric field gradients, 2 runs (12 atoms): 10 s (540 k-points) and 16 s (1,120 k-points) on 16 vCPUs (AMD EPYC).", "r²SCAN single point (12 atoms, 540 k-points): 16 s on 16 vCPUs (AMD EPYC).", "Together these used 11 vCPU-minutes."]}}